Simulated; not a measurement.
{"material": "amorphous SiO₂/largely crystalline HfO₂ with an oxide layer of 75% Al and 25% Sn", "family": "dipole layers between amorphous silica and largely crystalline hafnia", "design": {"dopant": "Sn", "codopant": "Al", "share": 75}, "added_cations_1e14_per_cm2": {"Al": 5.44, "Sn": 1.81}, "method": "Learned potentials made this structure. NEP89 quenched the two films, and PET-MAD relaxed them, and then, with every mass set to 25 u, melted the middle of the stack at 5000 K, held it at 3200 K for 4.5 ps, cooled it to 1400 K in 9 ps and then to 100 K, and relaxed it. r²SCAN at 500 eV (PAW, Γ point, dipole correction) then relaxed it for up to 12 steps, towards 0.12 eV/Å. Atoms tagged 0 stayed where the potentials put them, and those tagged 2 moved as one body. The undoped stacks' and crystalline oxides' values were calculated beforehand in the DFT code, with the same PAW files. A threshold shift is the vacuum step of a blank, which is the same stack with a layer of HfO₂, less this stack's.", "check_against_measurements": "This method missed its check: for six elements, differences between mean shifts were 0.32 V off, where 0.25 was allowed and predicting no change gives 0.44. That supports a large change's direction, and not its size. The other quantities are unchecked. Measured with Al alone, in other stacks: +40 mV for each 10¹⁴/cm² (Suarez-Segovia et al., IEEE Electron Device Letters), and +0.12 V for 0.56 nm of its oxide (Zheng et al., IEEE Transactions on Electron Devices, 2022). No measured shift was compared for Sn.", "limits": "There is no silicon channel, gate metal or fixed charge, and the layer was put at the interface by hand. The potentials have no explicit long-range electrostatics. PET-MAD's energies favour large dipoles more than r²SCAN's do, so it probably exaggerates differences between layers. The slab's free faces can set its gap. The melt's height is fixed by an assumed volume for each oxide, which the added thickness mostly repeats.", "note": "This is one small glass. Its step scatters from glass to glass by 0.6 to 1.2 V, depending on the layer, so only the mean of many is a prediction. A state's shares are as the DFT code divides it among the atoms, and another division would give other shares.", "zero_of_the_shifts": "The blank only adds HfO₂ to HfO₂, which should shift nothing, yet its vacuum step lies 0.26 ± 0.05 V from that of the stack with no layer, for an unknown cause. So the zero of these shifts is unsure by about that much, and those from the blank were mostly more negative than the measured ones. This layer's mean shift is negative from the blank and positive from the stack with no layer, so the calculation doesn't show which way it moves a threshold.", "threshold_shift_of_all_cells_V": {"mean": -0.05, "standard_error": 0.076, "cells": 117, "mean_from_the_stack_with_no_layer": 0.253}, "r2SCAN": {"vacuum_step_hafnia_less_silica_eV": -1.637, "slab_gap_eV": 3.213, "highest_filled_state_shares": {"O": 0.95, "Si": 0.0, "Hf": 0.05, "Sn": 0.0, "Al": 0.0}, "lowest_empty_state_shares": {"O": 0.58, "Si": 0.0, "Hf": 0.09, "Sn": 0.33, "Al": 0.0}, "threshold_shift_V": -0.066, "largest_force_left_eV_per_angstrom": 0.112, "dopants": {"Al": {"effective_coordination_number": 4.1, "oxygen_bond_angstrom": 1.787, "share_of_its_oxygens_on_Si": 0.37, "share_of_its_oxygens_on_Hf": 0.68}, "Sn": {"effective_coordination_number": 4.89, "oxygen_bond_angstrom": 2.005, "share_of_its_oxygens_on_Si": 0.12, "share_of_its_oxygens_on_Hf": 0.88}}, "Si_O_Si_bridges": 42, "oxygens_on_one_Si": 12, "O_O_bonds": 0}, "structure_from_the_learned_potentials": {"cell_angstrom": [10.5, 10.5, 29.0], "elements": "O O O O O Si Si Si Si O Si Si O O O O O O O O Si Si O O Si Si O O O O Si O O Si Si O O Si O O Si Si Si Si O Si O O O O O O Si Si O O O Si O O O O O Si O O O O O Si O O Hf O Hf Hf Hf Hf O O O O O O O O O O O Hf O O O O O O O O O O O O O O Hf Hf Hf O O O O O Hf Hf Hf O O O O O Hf Hf Hf Hf Hf Hf O Hf O Hf Hf O O O O O Hf Hf O O Hf O O O O O O Sn Al O Al O O O O Sn O O Al O O O Al Al Al", "tags": "011010011110010011100101011000111100001111111011100001110000000000111001221111211121211221222121121212211212212121211212122122221122111121222112111111111111111111111", "positions_angstrom": [[1.5, 6.109, 8.767], [10.029, 2.144, 12.292], [0.124, 10.183, 11.81], [9.453, 1.032, 5.44], [7.376, 4.972, 17.712], [4.208, 8.184, 6.445], [9.647, 2.476, 6.235], [5.46, 6.804, 18.851], [0.407, 8.619, 11.554], [3.894, 9.236, 10.665], [7.277, 4.238, 9.72], [3.072, 6.487, 8.634], [7.533, 4.379, 8.137], [0.803, 3.53, 14.41], [8.498, 3.562, 5.822], [2.8, 2.696, 7.759], [1.994, 1.405, 9.93], [0.194, 4.676, 12.105], [5.488, 10.048, 13.412], [9.347, 2.106, 7.798], [7.524, 4.675, 6.55], [9.364, 5.056, 11.308], [7.769, 8.031, 7.879], [3.961, 2.675, 10.785], [6.704, 9.218, 7.909], [0.148, 6.94, 9.128], [4.188, 7.423, 12.628], [3.265, 4.152, 5.675], [8.193, 6.123, 6.166], [9.105, 8.671, 5.639], [0.563, 3.268, 12.838], [3.537, 4.63, 14.375], [9.151, 0.741, 9.968], [5.486, 2.3, 10.983], [9.963, 10.041, 5.952], [0.976, 9.902, 5.432], [5.645, 8.907, 6.724], [2.952, 1.328, 8.624], [5.752, 0.669, 11.022], [1.999, 2.945, 12.229], [6.771, 5.933, 12.192], [3.384, 7.851, 11.325], [9.451, 0.783, 11.585], [2.671, 1.831, 11.34], [9.674, 6.088, 10.094], [2.338, 2.895, 6.203], [5.91, 2.56, 12.533], [3.521, 6.716, 10.175], [6.585, 5.457, 10.596], [3.351, 7.867, 7.798], [0.69, 3.065, 6.071], [9.98, 10.101, 7.574], [4.397, 5.188, 6.313], [4.99, 10.157, 9.983], [5.996, 9.109, 9.338], [3.016, 9.837, 15.009], [5.934, 4.643, 6.11], [2.359, 10.478, 6.047], [3.961, 5.355, 7.882], [3.424, 9.337, 5.625], [2.252, 0.192, 7.68], [2.692, 1.472, 5.453], [4.458, 0.77, 8.888], [8.807, 7.499, 6.772], [10.143, 7.243, 7.635], [4.354, 6.725, 5.698], [0.305, 8.325, 9.95], [8.655, 3.846, 10.48], [6.329, 2.942, 9.811], [9.003, 0.622, 8.355], [7.481, 0.161, 7.926], [1.906, 8.153, 11.91], [4.002, 4.992, 23.139], [5.152, 3.241, 23.564], [5.776, 9.578, 18.239], [7.568, 0.371, 15.921], [2.722, 1.534, 19.415], [9.433, 7.83, 14.447], [10.402, 3.251, 23.568], [1.691, 10.26, 19.878], [1.909, 6.678, 19.767], [1.548, 3.211, 19.836], [2.71, 3.249, 23.515], [4.554, 2.662, 16.464], [5.472, 4.992, 21.75], [0.055, 6.184, 15.438], [10.021, 3.716, 16.805], [5.471, 8.494, 21.747], [10.398, 10.25, 23.563], [5.682, 3.6, 17.795], [7.957, 10.248, 23.513], [7.999, 8.498, 21.556], [5.473, 1.495, 21.745], [7.695, 10.127, 17.834], [2.707, 10.246, 23.51], [6.961, 2.051, 17.565], [9.454, 0.893, 15.926], [2.751, 1.501, 21.555], [5.444, 7.324, 14.9], [2.749, 8.499, 21.551], [6.107, 7.47, 17.51], [5.149, 10.244, 23.56], [5.147, 6.742, 23.562], [6.753, 1.734, 14.674], [1.772, 5.031, 15.396], [1.337, 10.25, 22.037], [3.717, 0.824, 16.35], [8.0, 4.996, 21.558], [10.398, 6.747, 23.564], [4.633, 5.462, 18.609], [7.955, 6.751, 23.513], [2.296, 8.525, 17.35], [6.591, 3.245, 22.038], [7.782, 1.336, 19.269], [1.341, 3.251, 22.039], [4.05, 3.083, 19.085], [6.679, 6.57, 19.898], [8.002, 1.5, 21.557], [6.463, 10.427, 19.938], [7.959, 3.248, 23.515], [2.657, 4.794, 19.208], [4.0, 8.494, 23.136], [9.25, 8.497, 23.141], [5.155, 3.356, 14.472], [6.587, 6.744, 22.039], [9.253, 4.997, 23.142], [2.706, 6.749, 23.506], [4.005, 1.494, 23.139], [9.672, 1.53, 18.868], [0.01, 1.907, 17.157], [6.588, 10.246, 22.038], [0.222, 8.499, 21.751], [7.739, 9.137, 14.72], [1.997, 1.471, 17.399], [2.976, 0.524, 12.177], [7.013, 3.329, 19.813], [9.254, 1.5, 23.142], [2.528, 8.517, 19.264], [0.223, 1.503, 21.752], [2.751, 4.994, 21.553], [1.336, 6.748, 22.035], [9.679, 5.884, 18.758], [5.786, 4.718, 15.947], [0.221, 4.998, 21.749], [8.115, 0.442, 12.392], [2.136, 4.792, 17.314], [6.866, 7.515, 12.491], [9.266, 5.485, 16.822], [6.618, 0.95, 13.039], [9.924, 7.799, 12.552], [6.388, 6.396, 16.061], [4.557, 8.093, 19.279], [5.488, 10.296, 16.388], [8.083, 6.588, 15.64], [8.314, 5.448, 12.491], [8.095, 5.092, 19.575], [4.049, 0.22, 18.465], [5.692, 5.213, 13.213], [6.256, 8.486, 13.792], [0.378, 8.804, 15.166], [2.655, 6.879, 14.946], [3.956, 1.637, 14.427], [3.783, 0.085, 13.596], [2.041, 8.439, 15.601], [4.206, 6.322, 13.991]]}, "structure_after_r2SCAN": {"cell_angstrom": [10.5, 10.5, 29.0], "elements": "O O O O O Si Si Si Si O Si Si O O O O O O O O Si Si O O Si Si O O O O Si O O Si Si O O Si O O Si Si Si Si O Si O O O O O O Si Si O O O Si O O O O O Si O O O O O Si O O Hf O Hf Hf Hf Hf O O O O O O O O O O O Hf O O O O O O O O O O O O O O Hf Hf Hf O O O O O Hf Hf Hf O O O O O Hf Hf Hf Hf Hf Hf O Hf O Hf Hf O O O O O Hf Hf O O Hf O O O O O O Sn Al O Al O O O O Sn O O Al O O O Al Al Al", "tags": "011010011110010011100101011000111100001111111011100001110000000000111001221111211121211221222121121212211212212121211212122122221122111121222112111111111111111111111", "positions_angstrom": [[1.5, 6.109, 8.767], [10.095, 2.125, 12.303], [0.253, 10.177, 11.797], [9.453, 1.032, 5.44], [7.727, 4.807, 17.673], [4.208, 8.184, 6.445], [9.647, 2.476, 6.235], [5.832, 6.696, 18.809], [0.505, 8.605, 11.552], [3.922, 9.201, 10.654], [7.348, 4.193, 9.712], [3.072, 6.487, 8.634], [7.533, 4.379, 8.137], [0.885, 3.572, 14.396], [8.498, 3.562, 5.822], [2.8, 2.696, 7.759], [2.06, 1.422, 9.969], [0.316, 4.623, 12.015], [5.672, 9.987, 13.391], [9.347, 2.106, 7.798], [7.524, 4.675, 6.55], [9.462, 5.005, 11.259], [7.769, 8.031, 7.879], [4.059, 2.676, 10.856], [6.704, 9.218, 7.909], [0.161, 6.945, 9.12], [4.291, 7.347, 12.589], [3.265, 4.152, 5.675], [8.193, 6.123, 6.166], [9.105, 8.671, 5.639], [0.642, 3.251, 12.83], [3.743, 4.552, 14.368], [9.223, 0.727, 9.961], [5.579, 2.263, 10.985], [9.963, 10.041, 5.952], [0.976, 9.902, 5.432], [5.645, 8.907, 6.724], [2.952, 1.328, 8.624], [5.795, 0.63, 11.012], [2.089, 2.866, 12.302], [6.912, 5.898, 12.168], [3.455, 7.803, 11.321], [9.561, 0.755, 11.566], [2.775, 1.804, 11.372], [9.691, 6.084, 10.079], [2.338, 2.895, 6.203], [6.092, 2.52, 12.509], [3.55, 6.677, 10.165], [6.675, 5.41, 10.593], [3.351, 7.867, 7.798], [0.69, 3.065, 6.071], [9.98, 10.101, 7.574], [4.397, 5.188, 6.313], [4.997, 10.144, 9.971], [6.006, 9.095, 9.336], [3.274, 9.766, 14.998], [5.934, 4.643, 6.11], [2.359, 10.478, 6.047], [3.961, 5.355, 7.882], [3.424, 9.337, 5.625], [2.252, 0.192, 7.68], [2.692, 1.472, 5.453], [4.458, 0.77, 8.888], [8.807, 7.499, 6.772], [10.143, 7.243, 7.635], [4.354, 6.725, 5.698], [0.356, 8.314, 9.956], [8.746, 3.799, 10.433], [6.417, 2.886, 9.803], [9.003, 0.622, 8.355], [7.481, 0.161, 7.926], [1.989, 8.111, 11.926], [4.43, 4.869, 23.091], [5.58, 3.118, 23.516], [6.144, 9.472, 18.187], [7.865, 0.353, 15.872], [3.079, 1.416, 19.368], [9.684, 7.795, 14.478], [10.829, 3.127, 23.52], [2.075, 10.143, 19.847], [2.283, 6.56, 19.736], [1.933, 3.1, 19.803], [3.137, 3.125, 23.467], [4.891, 2.55, 16.428], [5.9, 4.869, 21.702], [0.339, 6.183, 15.491], [10.364, 3.667, 16.885], [5.899, 8.37, 21.7], [10.826, 10.126, 23.515], [6.014, 3.49, 17.753], [8.384, 10.125, 23.466], [8.426, 8.374, 21.508], [5.9, 1.372, 21.697], [8.044, 10.026, 17.749], [3.135, 10.122, 23.463], [7.291, 1.923, 17.52], [9.746, 0.895, 15.829], [3.179, 1.377, 21.508], [5.67, 7.279, 14.852], [3.177, 8.376, 21.503], [6.458, 7.351, 17.454], [5.577, 10.121, 23.512], [5.574, 6.619, 23.515], [6.978, 1.683, 14.637], [2.016, 4.977, 15.392], [1.765, 10.127, 21.99], [4.047, 0.713, 16.325], [8.428, 4.873, 21.51], [10.825, 6.623, 23.516], [5.001, 5.353, 18.6], [8.383, 6.628, 23.466], [2.604, 8.441, 17.326], [7.018, 3.121, 21.99], [8.169, 1.208, 19.206], [1.768, 3.128, 21.992], [4.418, 2.967, 19.048], [7.061, 6.457, 19.845], [8.429, 1.376, 21.509], [6.859, 10.298, 19.888], [8.387, 3.125, 23.467], [3.034, 4.685, 19.167], [4.427, 8.37, 23.088], [9.678, 8.374, 23.094], [5.378, 3.296, 14.452], [7.014, 6.621, 21.991], [9.681, 4.873, 23.094], [3.133, 6.626, 23.459], [4.433, 1.371, 23.091], [10.05, 1.386, 18.773], [0.354, 1.834, 17.074], [7.016, 10.122, 21.99], [0.649, 8.376, 21.704], [7.987, 9.078, 14.7], [2.339, 1.374, 17.36], [3.113, 0.489, 12.182], [7.413, 3.193, 19.776], [9.681, 1.376, 23.095], [2.895, 8.402, 19.225], [0.651, 1.38, 21.704], [3.178, 4.871, 21.506], [1.763, 6.625, 21.987], [9.964, 5.88, 18.698], [6.046, 4.658, 15.928], [0.649, 4.875, 21.702], [8.235, 0.357, 12.36], [2.495, 4.692, 17.281], [6.993, 7.482, 12.433], [9.531, 5.408, 16.786], [6.765, 0.901, 13.013], [10.036, 7.785, 12.565], [6.639, 6.332, 15.963], [4.922, 7.976, 19.233], [5.816, 10.189, 16.343], [8.342, 6.48, 15.569], [8.439, 5.382, 12.468], [8.459, 4.965, 19.522], [4.408, 0.103, 18.434], [5.855, 5.177, 13.207], [6.5, 8.459, 13.774], [0.646, 8.781, 15.154], [2.898, 6.811, 14.94], [4.187, 1.568, 14.4], [3.968, 0.028, 13.563], [2.299, 8.373, 15.586], [4.413, 6.259, 13.951]]}, "run_times": ["melt and quench of 2 cells with the learned potential PET-MAD, 64 runs (165 atoms): 2,051 to 6,573 s each on 4 vCPUs (AMD EPYC, Intel Xeon).", "r²SCAN relaxation, 127 runs (165 atoms): 98 to 1,062 s each on 16 vCPUs (AMD EPYC, Intel Xeon).", "HSE06 single point, 3 runs (165 atoms): 389 to 684 s each on 16 vCPUs (AMD EPYC)."]}